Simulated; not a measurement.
{"material": "Pb(001) on Ta₂C(01−12) (anti-CdI₂ structure)", "family": "metal films on conducting carbides and nitrides", "design": {"metal": "Pb(001)", "substrate": "Ta2C(01-12)"}, "interface": "Pb(001) on Ta₂C(01−12) (anti-CdI₂ structure)", "metal_structure": "fcc", "model": "A clean film on a clean face, at 0 K. It is strained to a common cell with at least six of its atoms to a layer, and never to a smaller one or a multiple of that, even where the two lattices match, so it usually meets the face at many different sites. The work of adhesion is the work to part them, or twice the metal's surface energy if that is less. The contact angle follows from it by the Young–Dupré equation.", "method": "r²SCAN+rVV10 with PAW at 450 eV, in the DFT code. The learned potential PET-MAD searched for the face's reconstruction and the film's placing, and DFT relaxed the lowest that it found, with the ceramic's lower half held and the film's outer layers rigid. There is no dipole correction. Each material's crystal and surface energy, and an insulator's band edges, were calculated once beforehand, and aren't among this design's timed runs.", "check_against_measurements": {"summary": "The work of adhesion was compared with published wetting, mostly read at second hand (Samsonov 1980, Xiao 1996, Nicholas 1998, Frage 2002, and others). Nearly all is of liquid drops, whose works were divided by 0.78, the median ratio of the liquids' measured tensions to the calculated surface energies. Only six pairs on these crystals were scored, too few for a verdict. Changes between Ag, Cu, Co and Ni on TiN were 0.89 J/m² off, against 1.68 for predicting none. The one change of substrate was 2.7 J/m² off, against a single doubtful angle for Co on ZrN, so the least change is supported only for a change of metal. On TiN and TiC, Ag, Cu, Co and Sn came out 0.5 to 1.2 J/m² too high. Pairs that reacted in the laboratory or were disputed were left out, though some are allowed here, such as Co on TiC. The angle was not scored, and the height is unchecked. Those six are all on the rock salt structure. Two that were found later, Cu on Mo₂C and Ag on Ti₂SnC, were missed by 0.1 and 0.2 J/m². The second was calculated to wet fully, so its value is just twice silver's surface energy. The other structures are unchecked, as are films of Sb, Bi and compounds.", "properties": {"work of adhesion": {"bar": "missed, with an error in a change of 1.30 J/m² where at most 0.45 was allowed, on 4 independent changes where 8 were needed", "least_change_taken_as_resolved": "1.5 J/m²"}}}, "caution": "Some of these results are doubtful; see the notes after them.", "work_of_adhesion_J_per_m2": 0.93, "work_to_part_J_per_m2": 2.2, "work_to_part_before_sides_relax_J_per_m2": 2.84, "work_to_part_by_PET_MAD_J_per_m2": 1.86, "given_back_as_sides_relax_J_per_m2": {"film": 0.54, "ceramic": 0.11}, "contact_angle_degrees": 0, "metal_surface_energy_J_per_m2": 0.47, "ceramic_surface_energy_mean_of_both_faces_J_per_m2": 3.46, "first_layer_above_highest_ceramic_atom_angstrom": 1.92, "first_layer_to_nearest_ceramic_atom": {"Pb–Ta": {"least_angstrom": 2.95, "mean_angstrom": 3.05, "film_atoms": 9, "film_atoms_near_the_least": 9, "near_means_within_angstrom": 0.35}, "Pb–C": {"least_angstrom": 3.02, "mean_angstrom": 3.56, "film_atoms": 9, "film_atoms_near_the_least": 2, "near_means_within_angstrom": 0.35}}, "in_the_top_angstrom_of_a_cell_of_the_bare_face": "2 Ta and 1 C", "area_angstrom2": 113.2, "film_principal_strains": [0.0601, -0.0333], "angle_as_laid_between_film_shortest_in_plane_bond_and_face_shortest_repeat_degrees": 41.4, "k_mesh": [3, 2, 1], "crystals": ["Ta₂C is indexed in P-3m1, with a = 3.103 Å, c = 4.933 Å, as DFT relaxed it. It started from the Crystallography Open Database's entry 8101059, which PET-MAD relaxed first."], "structure_relaxed_by_PET_MAD": {"cell_angstrom": [[3.103, 7.295, 0.0], [-12.411, 7.295, 0.0], [0.0, 0.0, 28.684]], "elements": ["Ta", "Ta", "Ta", "Ta", "Ta", "C", "C", "C", "C", "C", "Ta", "Ta", "Ta", "Ta", "Ta", "Ta", "Ta", "Ta", "Ta", "Ta", "C", "C", "C", "C", "C", "Ta", "Ta", "Ta", "Ta", "Ta", "Ta", "Ta", "Ta", "Ta", "Ta", "C", "C", "C", "C", "C", "Ta", "Ta", "Ta", "Ta", "Ta", "Ta", "Ta", "Ta", "Ta", "Ta", "C", "C", "C", "C", "C", "Ta", "Ta", "Ta", "Ta", "Ta", "Ta", "Ta", "Ta", "Ta", "Ta", "C", "C", "C", "C", "C", "Ta", "Ta", "Ta", "Ta", "Ta", "Pb", "Pb", "Pb", "Pb", "Pb", "Pb", "Pb", "Pb", "Pb", "Pb", "Pb", "Pb", "Pb", "Pb", "Pb", "Pb", "Pb", "Pb", "Pb", "Pb", "Pb", "Pb", "Pb", "Pb", "Pb", "Pb", "Pb", "Pb", "Pb", "Pb", "Pb", "Pb", "Pb", "Pb", "Pb", "Pb"], "positions_angstrom": [[-7.756, 12.717, 5.5], [-7.756, 5.422, 5.5], [-4.653, 5.422, 5.5], [1.553, 5.422, 5.5], [-1.55, 5.422, 5.5], [-9.307, 11.224, 5.597], [-6.204, 11.224, 5.597], [-6.204, 3.929, 5.597], [0.001, 3.929, 5.597], [-3.102, 3.929, 5.597], [-7.756, 9.789, 6.101], [-4.653, 9.789, 6.101], [-1.55, 9.789, 6.101], [-10.858, 9.789, 6.101], [-1.55, 2.494, 6.101], [-9.308, 7.457, 7.158], [-6.205, 7.457, 7.158], [-3.102, 7.457, 7.158], [0.001, 0.162, 7.158], [0.001, 7.457, 7.158], [-7.756, 13.24, 7.527], [-7.756, 5.945, 7.527], [-4.653, 5.945, 7.527], [1.552, 5.945, 7.527], [-1.551, 5.945, 7.527], [-9.308, 11.744, 7.847], [-6.205, 11.744, 7.847], [-6.205, 4.449, 7.847], [0.001, 4.449, 7.847], [-3.102, 4.449, 7.847], [-7.757, 9.426, 8.99], [-4.654, 9.426, 8.99], [-1.551, 9.426, 8.99], [-10.86, 9.426, 8.99], [-1.551, 2.131, 8.99], [-9.308, 7.919, 9.308], [-6.206, 7.919, 9.308], [-3.103, 7.919, 9.308], [0.0, 0.624, 9.308], [0.0, 7.919, 9.308], [-10.861, 6.418, 9.646], [-7.758, 6.416, 9.65], [-4.654, 6.418, 9.648], [1.553, 6.416, 9.654], [-1.552, 6.418, 9.648], [-9.31, 11.402, 10.799], [-6.207, 11.394, 10.799], [-6.211, 4.111, 10.8], [0.0, 4.11, 10.801], [-3.103, 4.106, 10.798], [-7.759, 9.904, 11.15], [-4.652, 9.906, 11.149], [-1.555, 9.914, 11.155], [-10.86, 9.914, 11.16], [-1.55, 2.614, 11.143], [-9.31, 8.392, 11.448], [-6.207, 8.388, 11.451], [-3.102, 8.395, 11.456], [-0.002, 1.099, 11.453], [0.0, 8.394, 11.444], [-7.76, 13.336, 12.605], [-7.76, 6.061, 12.642], [-4.651, 6.07, 12.628], [1.552, 6.068, 12.686], [-1.552, 6.057, 12.624], [-9.303, 11.929, 12.995], [-6.208, 11.924, 13.02], [-6.202, 4.656, 12.99], [-0.003, 4.635, 12.998], [-3.112, 4.644, 13.017], [-7.764, 10.469, 13.222], [-4.654, 10.476, 13.216], [-4.66, 3.19, 13.21], [-10.854, 10.475, 13.214], [-1.553, 3.191, 13.209], [-0.08, 8.141, 14.543], [-3.584, 11.274, 15.99], [-6.232, 15.249, 14.527], [-9.258, 15.391, 14.572], [-10.792, 18.162, 16.216], [-0.009, 15.304, 14.574], [-3.097, 15.36, 14.561], [-8.427, 10.725, 16.227], [-11.018, 12.896, 15.969], [-1.112, 5.967, 18.256], [-3.202, 8.445, 17.807], [-5.868, 10.543, 18.241], [-8.506, 13.26, 18.232], [-10.976, 15.604, 18.126], [-1.09, 11.089, 17.994], [-2.904, 14.144, 17.549], [-5.906, 15.19, 17.751], [-8.048, 17.74, 18.202], [-1.007, 8.322, 20.707], [-3.421, 10.754, 20.707], [-5.834, 13.185, 20.707], [-8.247, 15.617, 20.707], [-10.66, 18.048, 20.707], [-0.662, 13.185, 20.707], [-3.076, 15.617, 20.707], [-8.592, 10.754, 20.707], [-11.005, 13.185, 20.707], [-1.18, 5.89, 23.184], [-3.593, 8.322, 23.184], [-6.006, 10.754, 23.184], [-8.42, 13.185, 23.184], [-10.833, 15.617, 23.184], [-0.835, 10.754, 23.184], [-3.248, 13.185, 23.184], [-5.662, 15.617, 23.184], [-8.075, 18.048, 23.184]]}, "structure_relaxed_by_DFT": {"cell_angstrom": [[3.103, 7.295, 0.0], [-12.411, 7.295, 0.0], [0.0, 0.0, 28.684]], "elements": ["Ta", "Ta", "Ta", "Ta", "Ta", "C", "C", "C", "C", "C", "Ta", "Ta", "Ta", "Ta", "Ta", "Ta", "Ta", "Ta", "Ta", "Ta", "C", "C", "C", "C", "C", "Ta", "Ta", "Ta", "Ta", "Ta", "Ta", "Ta", "Ta", "Ta", "Ta", "C", "C", "C", "C", "C", "Ta", "Ta", "Ta", "Ta", "Ta", "Ta", "Ta", "Ta", "Ta", "Ta", "C", "C", "C", "C", "C", "Ta", "Ta", "Ta", "Ta", "Ta", "Ta", "Ta", "Ta", "Ta", "Ta", "C", "C", "C", "C", "C", "Ta", "Ta", "Ta", "Ta", "Ta", "Pb", "Pb", "Pb", "Pb", "Pb", "Pb", "Pb", "Pb", "Pb", "Pb", "Pb", "Pb", "Pb", "Pb", "Pb", "Pb", "Pb", "Pb", "Pb", "Pb", "Pb", "Pb", "Pb", "Pb", "Pb", "Pb", "Pb", "Pb", "Pb", "Pb", "Pb", "Pb", "Pb", "Pb", "Pb", "Pb"], "positions_angstrom": [[-7.756, 12.717, 5.5], [-7.756, 5.422, 5.5], [-4.653, 5.422, 5.5], [1.553, 5.422, 5.5], [-1.55, 5.422, 5.5], [-9.307, 11.224, 5.597], [-6.204, 11.224, 5.597], [-6.204, 3.929, 5.597], [0.001, 3.929, 5.597], [-3.102, 3.929, 5.597], [-7.756, 9.789, 6.101], [-4.653, 9.789, 6.101], [-1.55, 9.789, 6.101], [-10.858, 9.789, 6.101], [-1.55, 2.494, 6.101], [-9.308, 7.457, 7.158], [-6.205, 7.457, 7.158], [-3.102, 7.457, 7.158], [0.001, 0.162, 7.158], [0.001, 7.457, 7.158], [-7.756, 13.24, 7.527], [-7.756, 5.945, 7.527], [-4.653, 5.945, 7.527], [1.552, 5.945, 7.527], [-1.551, 5.945, 7.527], [-9.308, 11.744, 7.847], [-6.205, 11.744, 7.847], [-6.205, 4.449, 7.847], [0.001, 4.449, 7.847], [-3.102, 4.449, 7.847], [-7.757, 9.426, 8.99], [-4.654, 9.426, 8.99], [-1.551, 9.426, 8.99], [-10.86, 9.426, 8.99], [-1.551, 2.131, 8.99], [-9.308, 7.919, 9.308], [-6.206, 7.919, 9.308], [-3.103, 7.919, 9.308], [0.0, 0.624, 9.308], [0.0, 7.919, 9.308], [-10.859, 6.412, 9.617], [-7.758, 6.41, 9.624], [-4.653, 6.412, 9.62], [1.553, 6.409, 9.628], [-1.552, 6.412, 9.621], [-9.314, 11.406, 10.783], [-6.209, 11.399, 10.778], [-6.213, 4.111, 10.78], [0.003, 4.115, 10.785], [-3.103, 4.109, 10.776], [-7.76, 9.906, 11.115], [-4.654, 9.908, 11.117], [-1.554, 9.918, 11.127], [-10.86, 9.918, 11.135], [-1.549, 2.618, 11.106], [-9.312, 8.389, 11.424], [-6.204, 8.384, 11.411], [-3.099, 8.392, 11.422], [0.0, 1.099, 11.408], [0.003, 8.391, 11.409], [-7.758, 13.339, 12.577], [-7.758, 6.06, 12.618], [-4.658, 6.063, 12.596], [1.548, 6.079, 12.656], [-1.557, 6.056, 12.596], [-9.3, 11.921, 12.957], [-6.209, 11.898, 12.987], [-6.203, 4.632, 12.958], [-0.004, 4.613, 12.964], [-3.114, 4.614, 12.978], [-7.763, 10.444, 13.199], [-4.655, 10.446, 13.195], [-4.667, 3.163, 13.194], [-10.844, 10.468, 13.208], [-1.552, 3.162, 13.185], [-0.061, 8.146, 14.447], [-3.495, 11.162, 15.858], [-6.211, 15.22, 14.474], [-9.255, 15.396, 14.447], [-10.796, 18.202, 16.095], [-0.007, 15.262, 14.499], [-3.097, 15.393, 14.451], [-8.535, 10.743, 16.061], [-11.051, 12.882, 15.819], [-1.15, 6.013, 18.099], [-3.351, 8.477, 17.779], [-5.93, 10.698, 18.077], [-8.498, 13.304, 17.998], [-10.938, 15.604, 17.988], [-1.056, 11.027, 17.846], [-2.924, 14.019, 17.349], [-5.874, 15.302, 17.754], [-8.096, 17.817, 18.049], [-1.013, 8.3, 20.463], [-3.426, 10.731, 20.463], [-5.84, 13.163, 20.463], [-8.253, 15.594, 20.463], [-10.666, 18.026, 20.463], [-0.668, 13.163, 20.463], [-3.082, 15.594, 20.463], [-8.598, 10.731, 20.463], [-11.011, 13.163, 20.463], [-1.185, 5.868, 22.94], [-3.599, 8.299, 22.94], [-6.012, 10.731, 22.94], [-8.425, 13.163, 22.94], [-10.839, 15.594, 22.94], [-0.841, 10.731, 22.94], [-3.254, 13.163, 22.94], [-5.667, 15.594, 22.94], [-8.081, 18.026, 22.94]]}, "work_of_adhesion_is_capped": "The calculated work to part is larger than the metal's own work of cohesion, so the work of adhesion is the latter. The work to part is the interface's, and a margin of under about 0.1 J/m² doesn't settle which would break first.", "notes_on_the_results": {"warnings": ["The first layer's atoms have moved sideways against one another by 1.0 Å in rms, so that layer has turned or rearranged under the rest of the film, and the results are for that structure. In PET-MAD this placing takes 1.86 J/m² to part, against a median of 1.69 for all 16.", "In every placing that PET-MAD tried, some atom left its layer, so this interface is not abrupt."]}, "run_times": ["search of a film's placings with PET-MAD (111 atoms): 58 s on 16 vCPUs (Intel Xeon).", "r²SCAN+rVV10 relaxation of a slab, 6 runs (36 to 111 atoms): 37 to 488 s each on 16 vCPUs (AMD EPYC, Intel Xeon)."]}